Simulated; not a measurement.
{"material": "amorphous SiO₂/largely crystalline HfO₂ with an oxide layer of 75% Gd and 25% Dy", "family": "dipole layers between amorphous silica and largely crystalline hafnia", "design": {"dopant": "Dy", "codopant": "Gd", "share": 75}, "added_cations_1e14_per_cm2": {"Dy": 1.81, "Gd": 5.44}, "method": "Learned potentials made this structure. NEP89 quenched the two films, and PET-MAD relaxed them, and then, with every mass set to 25 u, melted the middle of the stack at 5000 K, held it at 3200 K for 4.5 ps, cooled it to 1400 K in 9 ps and then to 100 K, and relaxed it. r²SCAN in VASP at 420 eV (PAW, Γ point, dipole correction) then relaxed it for up to 12 steps, towards 0.12 eV/Å. Atoms tagged 0 stayed where the potentials put them, and those tagged 2 moved as one body. A threshold shift is the vacuum step of a blank, which is the same stack with a layer of HfO₂, less this stack's. The learned potential is poor for open 4f shells, so it melted Y in place of Dy, and only the DFT relaxation tells the two apart. There Dy is trivalent, with its 4f electrons held in the core, so their levels are left out of the gap. The learned potential is poor for open 4f shells, so it melted Y in place of Gd, and only the DFT relaxation tells the two apart. There Gd is trivalent, with its 4f electrons held in the core, so their levels are left out of the gap. Our DFT code has no PAW file of Eu, Gd or Yb with 4f in the core, so VASP calculated these cells. The undoped ones are our DFT code's.", "check_against_measurements": "This method missed its check: for six elements, differences between mean shifts were 0.32 V off, where 0.25 was allowed and predicting no change gives 0.44. That supports a large change's direction, and not its size. The other quantities are unchecked. Measured with Dy alone, in other stacks: about −0.25 V from a 1 nm cap, of which an unknown share reached the interface (Van Elshocht et al., Journal of Vacuum Science and Technology B 27, 209, 2009). Measured with Gd alone, in other stacks: about −0.35 V from a cap of unknown dose, though +0.11 V without the gate's silicon overlayer (Caraveo-Frescas et al., Applied Physics Letters, 2012).", "limits": "There is no silicon channel, gate metal or fixed charge, and the layer was put at the interface by hand. The potentials have no explicit long-range electrostatics. PET-MAD's energies favour large dipoles more than r²SCAN's do, so it probably exaggerates differences between layers. The slab's free faces can set its gap. The melt's height is fixed by an assumed volume for each oxide, which the added thickness mostly repeats.", "note": "This is one small glass. Its step scatters from glass to glass by 0.6 to 1.2 V, depending on the layer, so only the mean of many is a prediction. A state's shares are of its weight inside VASP's PAW spheres, and another division would give other shares.", "caution": "Some of these results are doubtful; see the notes after them.", "zero_of_the_shifts": "The blank only adds HfO₂ to HfO₂, which should shift nothing, yet its vacuum step lies 0.26 ± 0.05 V from that of the stack with no layer, for an unknown cause. So the zero of these shifts is unsure by about that much, and those from the blank were mostly more negative than the measured ones.", "threshold_shift_of_all_cells_V": {"mean": -0.475, "standard_error": 0.069, "cells": 128, "mean_from_the_stack_with_no_layer": -0.21}, "r2SCAN": {"vacuum_step_hafnia_less_silica_eV": -0.485, "slab_gap_eV": 3.603, "highest_filled_state_shares": {"O": 0.92, "Si": 0.01, "Hf": 0.02, "Gd": 0.05, "Dy": 0.01}, "lowest_empty_state_shares": {"O": 0.53, "Si": 0.45, "Hf": 0.0, "Gd": 0.01, "Dy": 0.01}, "threshold_shift_V": -1.108, "largest_force_left_eV_per_angstrom": 0.073, "dopants": {"Dy": {"effective_coordination_number": 4.57, "oxygen_bond_angstrom": 2.224, "share_of_its_oxygens_on_Si": 0.4, "share_of_its_oxygens_on_Hf": 0.4}, "Gd": {"effective_coordination_number": 4.9, "oxygen_bond_angstrom": 2.259, "share_of_its_oxygens_on_Si": 0.27, "share_of_its_oxygens_on_Hf": 0.59}}, "Si_O_Si_bridges": 45, "oxygens_on_one_Si": 6, "O_O_bonds": 0}, "structure_from_the_learned_potentials": {"cell_angstrom": [10.5, 10.5, 30.0], "elements": "O O O Si O O Si O O Si Si Si O O Si Si O Si O Si O Si Si Si O O Si O Si O O O Si Si O O Si O O Si O O Si O O O O O O O O O O Si O Si Si O O Si O O O O O O O O Si O O O O O O O Hf Hf Hf Hf Hf Hf O Hf O Hf O O O O Hf O Hf O O O Hf O O Hf O O O O O O Hf Hf O O O O Hf Hf O O O O O O O O O O Hf O O O O O Hf Hf Hf Hf O Hf O Hf O O O O O Hf O Gd Gd Dy O O Gd O O O Dy O Gd Gd O O O O O Gd", "tags": "10010000100000111011110111110010001010000100001011110011000110000111010121122221211111121222112222112211111121212121211121222121221122221212122111111111111111111111", "positions_angstrom": [[1.544, 4.296, 13.636], [1.394, 6.51, 7.755], [8.62, 4.161, 5.498], [0.506, 6.398, 11.432], [8.257, 10.079, 9.037], [5.277, 7.773, 5.969], [3.845, 8.242, 6.537], [9.301, 0.424, 6.936], [5.109, 6.523, 10.617], [4.896, 7.31, 9.248], [1.675, 0.043, 9.123], [8.517, 4.153, 8.625], [9.757, 8.275, 7.669], [2.667, 0.768, 8.086], [7.052, 9.507, 10.147], [6.987, 2.01, 11.272], [5.676, 2.16, 12.343], [6.628, 7.547, 6.823], [3.344, 3.474, 11.973], [1.756, 0.566, 12.245], [4.106, 1.878, 10.198], [1.292, 8.37, 13.854], [4.367, 3.67, 6.54], [6.411, 7.036, 11.664], [0.963, 1.932, 12.489], [9.835, 5.331, 11.896], [8.375, 4.72, 11.554], [0.697, 7.508, 12.598], [2.022, 5.938, 6.372], [6.277, 7.185, 8.39], [7.188, 5.675, 12.129], [3.202, 4.806, 6.406], [3.911, 0.792, 7.075], [8.727, 9.536, 7.587], [6.51, 2.627, 9.85], [3.847, 7.892, 8.141], [0.638, 2.944, 13.781], [3.892, 2.138, 6.117], [4.679, 3.568, 8.13], [0.535, 7.675, 8.475], [0.061, 2.708, 6.666], [8.059, 3.102, 11.819], [7.195, 4.681, 6.168], [7.486, 8.92, 6.755], [1.434, 8.998, 8.719], [0.747, 5.16, 5.655], [7.482, 8.117, 10.961], [3.81, 9.864, 6.295], [0.18, 7.069, 9.972], [9.593, 3.16, 14.01], [5.74, 7.732, 12.919], [7.101, 0.382, 11.136], [7.202, 4.192, 7.706], [10.064, 4.243, 6.317], [2.884, 8.136, 14.216], [2.694, 4.817, 12.608], [5.148, 2.332, 9.058], [7.341, 6.294, 6.107], [0.371, 0.977, 8.922], [4.109, 2.13, 11.774], [1.878, 0.048, 10.721], [2.702, 7.331, 5.783], [9.688, 4.899, 7.768], [8.979, 2.593, 8.742], [5.714, 4.137, 5.69], [1.928, 5.598, 11.384], [3.397, 0.858, 12.508], [8.251, 4.926, 9.964], [9.943, 1.676, 7.79], [3.873, 5.535, 13.352], [5.21, 1.019, 8.071], [5.492, 9.043, 9.808], [9.993, 0.926, 24.502], [2.871, 1.103, 17.483], [10.049, 4.33, 20.72], [1.244, 3.319, 22.487], [2.996, 4.736, 22.968], [1.244, 2.074, 24.074], [8.25, 7.318, 24.078], [6.642, 6.612, 18.118], [6.496, 4.738, 22.967], [8.237, 3.691, 20.134], [6.299, 0.219, 17.215], [8.343, 8.526, 20.444], [1.968, 4.188, 18.509], [2.582, 0.621, 19.386], [6.586, 7.42, 20.032], [8.255, 8.568, 22.495], [9.875, 2.301, 17.8], [1.245, 5.847, 22.687], [9.996, 9.983, 22.98], [1.247, 8.568, 22.494], [1.387, 3.482, 20.299], [3.068, 5.599, 16.509], [10.0, 8.615, 24.457], [2.995, 8.617, 24.45], [8.245, 2.072, 24.072], [2.993, 3.369, 24.443], [4.707, 7.628, 18.198], [6.088, 3.783, 17.302], [9.994, 3.368, 24.448], [4.744, 0.598, 22.684], [9.99, 9.792, 20.882], [5.771, 2.489, 18.996], [6.417, 9.872, 20.868], [8.121, 7.614, 17.262], [4.692, 8.457, 20.239], [3.02, 6.027, 18.432], [4.747, 5.851, 22.679], [2.982, 4.687, 20.876], [6.493, 3.368, 24.438], [3.06, 7.281, 20.269], [2.993, 9.985, 22.977], [6.521, 0.574, 19.194], [3.0, 6.174, 24.496], [6.531, 4.376, 20.93], [8.247, 0.595, 22.688], [9.852, 7.387, 19.945], [0.844, 1.605, 19.9], [3.266, 2.233, 20.299], [2.995, 0.928, 24.499], [8.189, 1.735, 19.81], [1.243, 0.596, 22.69], [4.742, 3.324, 22.484], [6.495, 9.986, 22.976], [4.666, 3.133, 16.079], [6.497, 6.174, 24.495], [4.558, 10.189, 19.094], [8.251, 3.319, 22.486], [8.248, 5.848, 22.684], [9.818, 0.657, 18.817], [4.701, 3.665, 20.35], [4.744, 2.074, 24.068], [4.748, 7.321, 24.074], [9.996, 6.173, 24.5], [9.997, 4.734, 22.972], [1.017, 9.725, 18.76], [1.247, 7.32, 24.079], [7.614, 4.806, 18.549], [6.498, 8.616, 24.448], [2.853, 9.711, 20.855], [4.746, 8.573, 22.492], [6.493, 0.928, 24.497], [1.174, 8.281, 20.254], [1.408, 7.207, 18.368], [9.328, 1.837, 15.757], [10.35, 8.199, 17.215], [4.522, 9.398, 13.516], [5.429, 8.54, 15.472], [8.153, 9.827, 18.939], [6.059, 1.941, 14.72], [7.392, 2.886, 16.183], [1.154, 2.244, 15.173], [4.835, 4.951, 18.785], [2.541, 3.149, 16.574], [4.541, 0.482, 14.922], [4.474, 6.493, 15.112], [4.306, 9.937, 16.82], [9.542, 10.274, 16.856], [6.064, 5.635, 16.446], [7.702, 0.563, 14.64], [1.318, 9.926, 13.268], [0.396, 8.195, 15.162], [7.509, 9.428, 15.977]]}, "structure_after_r2SCAN": {"cell_angstrom": [10.5, 10.5, 30.0], "elements": "O O O Si O O Si O O Si Si Si O O Si Si O Si O Si O Si Si Si O O Si O Si O O O Si Si O O Si O O Si O O Si O O O O O O O O O O Si O Si Si O O Si O O O O O O O O Si O O O O O O O Hf Hf Hf Hf Hf Hf O Hf O Hf O O O O Hf O Hf O O O Hf O O Hf O O O O O O Hf Hf O O O O Hf Hf O O O O O O O O O O Hf O O O O O Hf Hf Hf Hf O Hf O Hf O O O O O Hf O Gd Gd Dy O O Gd O O O Dy O Gd Gd O O O O O Gd", "tags": "10010000100000111011110111110010001010000100001011110011000110000111010121122221211111121222112222112211111121212121211121222121221122221212122111111111111111111111", "positions_angstrom": [[1.556, 4.364, 13.664], [1.394, 6.51, 7.755], [8.62, 4.161, 5.498], [0.476, 6.451, 11.463], [8.257, 10.079, 9.037], [5.277, 7.773, 5.969], [3.845, 8.242, 6.537], [9.301, 0.424, 6.936], [5.092, 6.576, 10.644], [4.896, 7.31, 9.248], [1.675, 0.043, 9.123], [8.517, 4.153, 8.625], [9.757, 8.275, 7.669], [2.667, 0.768, 8.086], [7.059, 9.534, 10.16], [6.963, 2.022, 11.305], [5.625, 2.144, 12.335], [6.628, 7.547, 6.823], [3.389, 3.563, 12.012], [1.693, 0.64, 12.238], [4.061, 1.939, 10.183], [1.156, 8.478, 13.881], [4.367, 3.67, 6.54], [6.377, 7.125, 11.704], [0.937, 2.03, 12.493], [9.803, 5.378, 11.882], [8.332, 4.771, 11.569], [0.596, 7.566, 12.638], [2.022, 5.938, 6.372], [6.277, 7.185, 8.39], [7.158, 5.748, 12.147], [3.202, 4.806, 6.406], [3.911, 0.792, 7.075], [8.727, 9.536, 7.587], [6.5, 2.609, 9.86], [3.847, 7.892, 8.141], [0.611, 3.037, 13.798], [3.892, 2.138, 6.117], [4.679, 3.568, 8.13], [0.535, 7.675, 8.475], [0.061, 2.708, 6.666], [7.989, 3.159, 11.842], [7.195, 4.681, 6.168], [7.486, 8.92, 6.755], [1.434, 8.998, 8.719], [0.747, 5.16, 5.655], [7.484, 8.148, 10.972], [3.81, 9.864, 6.295], [0.188, 7.089, 9.978], [9.564, 3.328, 13.967], [5.694, 7.908, 12.903], [7.129, 0.404, 11.15], [7.202, 4.192, 7.706], [10.064, 4.243, 6.317], [2.747, 8.248, 14.229], [2.708, 4.897, 12.648], [5.148, 2.332, 9.058], [7.341, 6.294, 6.107], [0.371, 0.977, 8.922], [4.067, 2.177, 11.762], [1.844, 0.084, 10.724], [2.702, 7.331, 5.783], [9.688, 4.899, 7.768], [8.979, 2.593, 8.742], [5.714, 4.137, 5.69], [1.92, 5.679, 11.439], [3.333, 0.92, 12.503], [8.223, 4.922, 9.964], [9.943, 1.676, 7.79], [3.861, 5.628, 13.429], [5.21, 1.019, 8.071], [5.512, 9.076, 9.774], [9.789, 1.344, 24.59], [2.728, 1.477, 17.621], [9.842, 4.691, 20.817], [1.04, 3.738, 22.574], [2.792, 5.155, 23.055], [1.04, 2.492, 24.162], [8.046, 7.737, 24.165], [6.408, 6.891, 18.31], [6.292, 5.156, 23.054], [8.023, 4.043, 20.308], [6.048, 0.515, 17.298], [8.15, 8.942, 20.535], [1.749, 4.519, 18.642], [2.399, 1.007, 19.511], [6.396, 7.817, 20.174], [8.051, 8.986, 22.582], [9.868, 2.552, 17.754], [1.042, 6.265, 22.775], [9.793, 10.401, 23.068], [1.043, 8.987, 22.582], [1.179, 3.826, 20.429], [2.834, 5.923, 16.705], [9.796, 9.033, 24.544], [2.791, 9.035, 24.538], [8.041, 2.49, 24.16], [2.79, 3.788, 24.53], [4.515, 7.953, 18.344], [5.912, 4.062, 17.423], [9.79, 3.786, 24.535], [4.541, 1.017, 22.771], [9.772, 10.215, 20.966], [5.54, 2.818, 19.131], [6.245, 10.291, 20.96], [7.895, 7.883, 17.466], [4.506, 8.831, 20.363], [2.808, 6.335, 18.641], [4.543, 6.269, 22.767], [2.784, 5.087, 20.941], [6.289, 3.786, 24.526], [2.876, 7.683, 20.407], [2.789, 10.403, 23.064], [6.328, 0.928, 19.256], [2.796, 6.592, 24.583], [6.303, 4.754, 21.041], [8.043, 1.013, 22.776], [9.67, 7.806, 20.08], [0.643, 1.976, 19.977], [3.037, 2.609, 20.459], [2.791, 1.347, 24.586], [8.023, 2.14, 19.782], [1.039, 1.015, 22.777], [4.539, 3.743, 22.571], [6.291, 10.404, 23.063], [4.444, 3.48, 16.213], [6.293, 6.593, 24.582], [4.366, 10.533, 19.218], [8.047, 3.738, 22.574], [8.044, 6.266, 22.771], [9.664, 0.997, 18.866], [4.491, 4.019, 20.463], [4.54, 2.493, 24.156], [4.544, 7.739, 24.161], [9.792, 6.591, 24.587], [9.793, 5.153, 23.059], [0.868, 10.094, 18.857], [1.043, 7.738, 24.166], [7.4, 5.096, 18.704], [6.294, 9.035, 24.535], [2.648, 10.11, 20.968], [4.542, 8.991, 22.579], [6.289, 1.346, 24.584], [0.994, 8.682, 20.367], [1.235, 7.553, 18.541], [9.147, 2.069, 15.757], [10.161, 8.435, 17.298], [4.424, 9.504, 13.637], [5.23, 8.739, 15.552], [7.955, 10.21, 19.005], [5.795, 2.199, 14.812], [7.186, 3.13, 16.298], [1.07, 2.362, 15.211], [4.654, 5.299, 18.906], [2.288, 3.437, 16.703], [4.326, 0.668, 14.999], [4.282, 6.636, 15.269], [4.038, 10.176, 16.941], [9.357, 10.516, 16.934], [5.918, 5.909, 16.612], [7.468, 0.813, 14.705], [1.189, 10.011, 13.241], [0.248, 8.368, 15.193], [7.294, 9.677, 16.107]]}, "notes_on_the_results": {"known_limit": "Where our DFT code holds a lanthanide's 4f shell in the core, it uses pslibrary's PAW files with an added f projector. That projector was set by agreement with VASP, so a repeat in VASP isn't wholly independent. "}, "run_times": ["melt and quench of 2 cells with the learned potential PET-MAD, 64 runs (164 atoms): 1,963 to 4,196 s each on 4 vCPUs (AMD EPYC, Intel Xeon).", "r²SCAN relaxation in VASP, 128 runs (164 atoms): 984 to 3,728 s each on 16 vCPUs (AMD EPYC, Intel Xeon).", "HSE06 single point in VASP, 4 runs (164 atoms): 1,331 to 1,927 s each on 16 vCPUs (AMD EPYC, Intel Xeon)."]}